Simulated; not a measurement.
{"formula": "Ba2Pt6GaGe", "space_group": "R-3m", "property": "relaxed structure and formation energy", "method": {"name": "r²SCAN", "program": "our DFT code", "known_error": "On alloys and other crystals with few anions or none in our tests, it missed measured formation enthalpies by 0.05 eV per atom and volumes by 1.5% on average. Its competing phases and elements may have used any of our builds. Put on one zero, their energies agreed within 0.13 meV per atom in nine of ten, but about one magnetic run in fifty ended in another state."}, "notes": ["A learned potential took the relaxation's first steps, and DFT finished it. No distortion of lower symmetry was looked for, except any that an order of spins or orbitals brings, so the crystal may be unstable against one.", "The values with spin–orbit coupling rest on a further run, with no atom moved. All the others leave it out. In our tests on six compounds, our DFT code and VASP differed by 0.01 eV per atom on average in the coupling's effect on the formation energy.", "The hull is built from a list of measured and predicted phases of these elements, in the same method. Most of those were relaxed by a learned potential and then loosely by DFT, which in a few left the potential's cell as it was.", "In our tests the cohesive energies of 22 transition metals missed by 0.4 eV per atom on average, and a compound carries its elements' errors in proportion.", "The states at the Fermi level are averaged over about 0.1 eV.", "The formation energy is relative to bcc Ba, fcc Pt, α-Ga and diamond Ge.", "Our list of phases has no other structure of this formula, so none was compared."], "values": {"formation_energy_eV_per_atom": -0.773, "energy_above_hull_meV_per_atom": 37, "cohesive_energy_eV_per_atom": 5.26, "band_gap_eV": 0.0, "states_at_fermi_level_per_eV_per_atom": 0.49, "unenhanced_sommerfeld_coefficient_mJ_per_K2_per_mol_of_atoms": 1.15, "density_g_per_cm3": 12.06, "volume_Å3_per_atom": 21.85, "magnetic_order": "none", "formation_energy_with_spin_orbit_eV_per_atom": -0.732, "band_gap_with_spin_orbit_eV": 0.0, "states_at_fermi_level_with_spin_orbit_per_eV_per_atom": 0.47, "dimensions_of_bonding": 3, "is_polar": false, "nearest_neighbours_Å": {"Pt–Ge": 2.46, "Pt–Ga": 2.54, "Ba–Pt": 3.26}, "neighbours": {"Ba": "12 Pt (3 at 3.26, 3 at 3.57 and 6 at 3.63 Å), 1 Ge at 3.48 Å, 3 Ga at 3.95 Å and 3 Ba at 4.13 Å", "Pt": "1 Ge at 2.46 Å, 1 Ga at 2.54 Å, 4 Pt (2 at 2.69 and 2 at 2.80 Å) and 4 Ba (1 at 3.26, 1 at 3.57 and 2 at 3.63 Å)", "Ga": "6 Pt at 2.54 Å and 6 Ba at 3.95 Å [icosahedron]", "Ge": "6 Pt at 2.46 Å and 2 Ba at 3.48 Å"}, "lowest_mixture_of_other_formulas": [{"formula": "Ba3Pt11Ga4", "space_group": "C2/m", "share_of_atoms": 0.45, "formation_energy_eV_per_atom": -0.824, "structure_is_from": "our own calculations"}, {"formula": "BaPt3Ge", "space_group": "P4mm", "share_of_atoms": 0.438, "formation_energy_eV_per_atom": -0.77, "structure_is_from": "our own calculations"}, {"formula": "BaPt2", "space_group": "Fd-3m", "share_of_atoms": 0.075, "formation_energy_eV_per_atom": -0.863, "structure_is_from": "the Materials Project"}, {"formula": "BaPtGe", "space_group": "P2_13", "share_of_atoms": 0.037, "formation_energy_eV_per_atom": -1.021, "structure_is_from": "the Materials Project"}], "energy_above_that_mixture_meV_per_atom": 37}, "structure": {"cell": {"a": 6.732, "c": 16.706}, "sites": [["Ba", "6c", 0, 0, 0.2916], ["Pt", "18h", 0.1334, 0.8666, 0.1204], ["Ga", "3a", 0, 0, 0], ["Ge", "3b", 0, 0, 0.5]], "relaxed_in": "r²SCAN", "before_relaxation": {"source": "a calculated one from the Alexandria database", "space_group": "R-3m", "cell": {"a": 6.799, "c": 16.854}, "sites": [["Ba", "6c", 0, 0, 0.2919], ["Pt", "18h", 0.1333, 0.8667, 0.1206], ["Ga", "3a", 0, 0, 0], ["Ge", "3b", 0, 0, 0.5]]}}, "notes_on_the_results": {"notes": ["No lower state came from starting with parallel spins."]}, "run_times": {"relaxation_and_ground_state": ["The learned potential PET-MAD, first guess at the structure, which DFT may not use (10 atoms): 12 s on 4 vCPUs (AMD EPYC).", "Our DFT code, r²SCAN single point, 5 runs (10 atoms): from 11 s (196 k-points, light settings) to 20 s (432 k-points) on 4 vCPUs (AMD EPYC), summing to 85 s.", "Our DFT code, r²SCAN relaxation (10 atoms, 6×6×6 k-mesh, 4 steps): 9 s on 16 vCPUs (AMD EPYC).", "Our DFT code, r²SCAN single point with band energies (10 atoms, 6×6×6 k-mesh, bands at 111 k-points): 9 s on 16 vCPUs (AMD EPYC).", "Our DFT code, r²SCAN single point with density of states (10 atoms, 108 k-points, 864-point k-mesh for the density of states): 11 s on 16 vCPUs (AMD EPYC).", "Our DFT code, r²SCAN+SOC single point with density of states (10 atoms, 108 k-points, 864-point k-mesh for the density of states): 27 s on 16 vCPUs (AMD EPYC).", "Together these used 21 vCPU-minutes."]}}